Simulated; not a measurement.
{"material": "amorphous SiO₂/largely crystalline HfO₂ with an oxide layer of 50% La and 50% Pr", "family": "dipole layers between amorphous silica and largely crystalline hafnia", "design": {"dopant": "Pr", "codopant": "La", "share": 50}, "added_cations_1e14_per_cm2": {"La": 3.63, "Pr": 3.63}, "method": "Learned potentials made this structure. NEP89 quenched the two films, and PET-MAD relaxed them, and then, with every mass set to 25 u, melted the middle of the stack at 5000 K, held it at 3200 K for 4.5 ps, cooled it to 1400 K in 9 ps and then to 100 K, and relaxed it. r²SCAN in our DFT code at 500 eV (PAW, Γ point, dipole correction) then relaxed it for up to 12 steps, towards 0.12 eV/Å. Atoms tagged 0 stayed where the potentials put them, and those tagged 2 moved as one body. The undoped stacks' and crystalline oxides' values were calculated beforehand in our DFT code, with the same PAW files. A threshold shift is the vacuum step of a blank, which is the same stack with a layer of HfO₂, less this stack's. The learned potential is poor for open 4f shells, so it melted La in place of Pr, and only the DFT relaxation tells the two apart. There Pr is trivalent, with its 4f electrons held in the core, so their levels are left out of the gap.", "check_against_measurements": "This method missed its check: for six elements, differences between mean shifts were 0.32 V off, where 0.25 was allowed and predicting no change gives 0.44. That supports a large change's direction, and not its size. The other quantities are unchecked. No measured shift was compared for Pr.", "limits": "There is no silicon channel, gate metal or fixed charge, and the layer was put at the interface by hand. The potentials have no explicit long-range electrostatics. PET-MAD's energies favour large dipoles more than r²SCAN's do, so it probably exaggerates differences between layers. The slab's free faces can set its gap. The melt's height is fixed by an assumed volume for each oxide, which the added thickness mostly repeats.", "note": "This is one small glass. Its step scatters from glass to glass by 0.6 to 1.2 V, depending on the layer, so only the mean of many is a prediction. A state's shares are as our DFT code divides it among the atoms, and another division would give other shares.", "caution": "Some of these results are doubtful; see the notes after them.", "zero_of_the_shifts": "The blank only adds HfO₂ to HfO₂, which should shift nothing, yet its vacuum step lies 0.26 ± 0.05 V from that of the stack with no layer, for an unknown cause. So the zero of these shifts is unsure by about that much, and those from the blank were mostly more negative than the measured ones.", "threshold_shift_of_all_cells_V": {"mean": -0.665, "standard_error": 0.074, "cells": 126, "mean_from_the_stack_with_no_layer": -0.4}, "r2SCAN": {"vacuum_step_hafnia_less_silica_eV": -0.891, "slab_gap_eV": 4.513, "highest_filled_state_shares": {"O": 0.95, "Si": 0.0, "Hf": 0.04, "Pr": 0.0, "La": 0.01}, "lowest_empty_state_shares": {"O": 0.39, "Si": 0.0, "Hf": 0.6, "Pr": 0.0, "La": 0.0}, "threshold_shift_V": -0.491, "largest_force_left_eV_per_angstrom": 0.095, "dopants": {"La": {"effective_coordination_number": 5.22, "oxygen_bond_angstrom": 2.418, "share_of_its_oxygens_on_Si": 0.53, "share_of_its_oxygens_on_Hf": 0.47}, "Pr": {"effective_coordination_number": 5.87, "oxygen_bond_angstrom": 2.429, "share_of_its_oxygens_on_Si": 0.5, "share_of_its_oxygens_on_Hf": 0.58}}, "Si_O_Si_bridges": 40, "oxygens_on_one_Si": 16, "O_O_bonds": 0}, "structure_from_the_learned_potentials": {"cell_angstrom": [10.5, 10.5, 29.0], "elements": "O O O O O O O O Si O Si O O O Si O Si O O Si O Si O O Si Si Si O O O Si O O O Si O Si O O O Si O O O O O O O O Si Si Si Si O Si O O O O Si O O Si O Si O Si O O O Si Si Hf O O Hf Hf O O O O Hf O O O O O Hf O Hf O O O O Hf O O Hf O Hf O Hf O O O O O O Hf O O O O Hf Hf Hf O Hf O O Hf O O O Hf O Hf O O O Hf Hf O O Hf O Hf O O O Hf O Hf O Pr O O O O La O Pr O O O Pr Pr O La La O La O O", "tags": "00101010110110110010100000011110010101010110100010100010111100111010101121212222121221211112112121121212221122221211212211212212212211211112121111111111111111111111", "positions_angstrom": [[5.346, 7.885, 5.376], [6.791, 5.822, 5.777], [9.442, 1.415, 9.687], [0.037, 2.566, 6.592], [5.368, 2.284, 12.063], [3.437, 4.273, 8.011], [5.131, 0.2, 13.83], [1.665, 0.792, 5.624], [2.625, 7.74, 10.393], [6.787, 1.994, 9.888], [1.586, 2.216, 6.386], [7.728, 5.012, 10.16], [8.604, 1.44, 12.253], [2.336, 8.826, 7.122], [7.938, 0.956, 9.33], [1.822, 3.508, 9.893], [7.77, 0.373, 6.225], [4.191, 5.452, 5.752], [6.765, 2.213, 14.224], [1.474, 7.513, 7.599], [1.432, 2.85, 14.493], [8.383, 5.905, 6.046], [7.542, 0.557, 7.82], [5.347, 9.317, 7.572], [9.937, 8.491, 5.836], [5.214, 8.133, 8.687], [2.143, 9.734, 5.761], [4.027, 2.521, 14.371], [7.828, 10.106, 10.242], [3.915, 8.314, 9.601], [9.906, 1.59, 11.278], [5.153, 6.782, 7.772], [8.458, 3.424, 7.911], [8.341, 0.145, 16.126], [2.932, 2.97, 8.826], [1.869, 8.752, 11.341], [5.375, 6.476, 6.175], [1.834, 6.701, 13.811], [8.534, 5.994, 7.671], [2.858, 4.407, 12.904], [9.028, 3.075, 6.413], [6.781, 8.786, 12.195], [10.131, 4.899, 9.278], [8.937, 9.77, 5.926], [0.813, 5.482, 11.568], [9.098, 7.178, 5.299], [3.725, 9.862, 5.32], [1.899, 6.135, 6.819], [0.648, 0.787, 11.799], [8.52, 4.809, 8.782], [6.455, 9.42, 10.778], [2.922, 4.879, 6.58], [5.168, 9.394, 5.944], [10.449, 7.977, 7.29], [7.946, 9.302, 16.913], [0.84, 8.941, 5.057], [6.416, 8.136, 9.752], [0.171, 4.423, 16.23], [10.116, 3.239, 11.316], [10.466, 3.397, 14.958], [6.382, 10.398, 5.511], [2.355, 1.893, 7.772], [2.172, 5.821, 12.478], [4.133, 2.269, 9.673], [5.331, 1.659, 10.549], [8.192, 1.866, 5.717], [2.844, 3.644, 14.345], [2.261, 3.598, 5.788], [1.644, 7.23, 9.177], [8.988, 4.465, 5.562], [0.53, 4.294, 10.463], [5.286, 1.787, 13.658], [3.92, 2.425, 23.518], [6.904, 9.584, 18.176], [2.631, 4.178, 23.888], [2.125, 6.464, 15.928], [1.255, 4.177, 22.418], [0.133, 9.427, 22.122], [7.912, 5.92, 21.927], [7.907, 9.422, 21.927], [4.258, 2.303, 18.673], [3.917, 9.425, 23.519], [1.415, 2.568, 18.182], [5.386, 5.926, 22.12], [5.071, 7.675, 23.939], [9.425, 8.779, 13.154], [2.659, 9.425, 21.935], [5.399, 4.14, 18.844], [9.338, 7.679, 19.987], [8.249, 2.372, 19.78], [3.02, 4.713, 15.517], [7.877, 7.674, 23.88], [1.561, 5.948, 18.103], [3.967, 4.221, 20.267], [1.254, 7.678, 22.42], [6.717, 5.693, 18.331], [2.626, 0.675, 23.89], [2.664, 9.293, 19.756], [1.448, 7.592, 20.226], [3.923, 5.925, 23.516], [9.392, 5.93, 18.123], [6.506, 4.176, 22.413], [4.091, 9.978, 18.384], [10.317, 7.678, 23.943], [5.073, 4.176, 23.94], [2.629, 7.678, 23.891], [5.827, 1.032, 16.531], [9.249, 9.007, 17.842], [9.165, 9.425, 23.511], [2.662, 5.929, 21.934], [0.135, 2.427, 22.122], [5.381, 9.427, 22.123], [6.753, 4.159, 20.347], [9.167, 2.426, 23.511], [5.594, 0.807, 18.477], [7.643, 2.372, 16.287], [5.069, 0.676, 23.942], [2.612, 2.573, 19.81], [7.876, 0.678, 23.876], [10.316, 0.676, 23.94], [0.208, 7.56, 18.399], [4.129, 5.54, 18.134], [7.878, 4.178, 23.889], [6.675, 0.704, 20.25], [6.498, 0.677, 22.41], [7.909, 2.434, 21.928], [2.862, 5.912, 19.769], [0.138, 5.928, 22.127], [10.32, 4.174, 23.942], [1.938, 0.689, 20.252], [1.252, 0.677, 22.418], [9.167, 5.924, 23.514], [6.81, 2.581, 18.284], [1.388, 9.254, 18.233], [6.501, 7.677, 22.41], [1.409, 4.252, 20.173], [0.109, 4.175, 18.337], [9.233, 0.6, 19.695], [3.924, 7.656, 19.749], [2.661, 2.423, 21.936], [8.089, 5.929, 19.788], [5.383, 2.427, 22.122], [8.191, 9.344, 19.879], [9.275, 4.129, 19.937], [8.644, 7.282, 11.541], [5.266, 0.026, 10.671], [9.683, 4.305, 13.89], [6.814, 7.693, 20.223], [7.913, 6.044, 13.074], [1.053, 9.591, 13.236], [3.136, 6.506, 11.354], [0.22, 0.67, 17.275], [1.674, 0.003, 15.442], [9.238, 2.605, 17.869], [9.555, 2.109, 15.335], [7.875, 3.798, 12.474], [5.342, 7.508, 17.929], [0.35, 7.352, 16.253], [7.759, 10.272, 13.739], [3.775, 10.176, 15.815], [3.536, 7.813, 16.179], [8.793, 6.065, 15.462], [7.508, 4.233, 15.913], [7.353, 8.13, 16.013]]}, "structure_after_r2SCAN": {"cell_angstrom": [10.5, 10.5, 29.0], "elements": "O O O O O O O O Si O Si O O O Si O Si O O Si O Si O O Si Si Si O O O Si O O O Si O Si O O O Si O O O O O O O O Si Si Si Si O Si O O O O Si O O Si O Si O Si O O O Si Si Hf O O Hf Hf O O O O Hf O O O O O Hf O Hf O O O O Hf O O Hf O Hf O Hf O O O O O O Hf O O O O Hf Hf Hf O Hf O O Hf O O O Hf O Hf O O O Hf Hf O O Hf O Hf O O O Hf O Hf O Pr O O O O La O Pr O O O Pr Pr O La La O La O O", "tags": "00101010110110110010100000011110010101010110100010100010111100111010101121212222121221211112112121121212221122221211212211212212212211211112121111111111111111111111", "positions_angstrom": [[5.346, 7.885, 5.376], [6.791, 5.822, 5.777], [9.468, 1.345, 9.678], [0.037, 2.566, 6.592], [5.362, 2.372, 11.972], [3.437, 4.273, 8.011], [5.192, 0.251, 13.664], [1.665, 0.792, 5.624], [2.65, 7.761, 10.36], [6.819, 2.025, 9.844], [1.586, 2.216, 6.386], [7.713, 5.044, 10.144], [8.524, 1.433, 12.183], [2.336, 8.826, 7.122], [7.95, 0.946, 9.329], [1.808, 3.442, 9.882], [7.77, 0.373, 6.225], [4.191, 5.452, 5.752], [6.768, 2.325, 14.074], [1.474, 7.513, 7.599], [1.459, 3.034, 14.274], [8.383, 5.905, 6.046], [7.542, 0.557, 7.82], [5.347, 9.317, 7.572], [9.937, 8.491, 5.836], [5.214, 8.133, 8.687], [2.143, 9.734, 5.761], [4.021, 2.491, 14.297], [7.776, 10.11, 10.256], [3.923, 8.38, 9.576], [9.882, 1.528, 11.292], [5.153, 6.782, 7.772], [8.458, 3.424, 7.911], [8.408, 0.364, 15.923], [2.932, 2.97, 8.826], [1.907, 8.747, 11.326], [5.375, 6.476, 6.175], [1.922, 6.694, 13.667], [8.534, 5.994, 7.671], [3.081, 4.445, 12.779], [9.028, 3.075, 6.413], [6.609, 8.779, 12.149], [10.118, 4.868, 9.292], [8.937, 9.77, 5.926], [0.926, 5.418, 11.507], [9.098, 7.178, 5.299], [3.725, 9.862, 5.32], [1.899, 6.135, 6.819], [0.529, 0.644, 11.887], [8.52, 4.809, 8.782], [6.373, 9.459, 10.743], [2.922, 4.879, 6.58], [5.168, 9.394, 5.944], [10.449, 7.977, 7.29], [7.962, 9.515, 16.679], [0.84, 8.941, 5.057], [6.427, 8.142, 9.73], [0.252, 4.656, 15.986], [10.12, 3.18, 11.306], [10.514, 3.621, 14.732], [6.382, 10.398, 5.511], [2.355, 1.893, 7.772], [2.293, 5.8, 12.355], [4.17, 2.309, 9.608], [5.353, 1.711, 10.483], [8.192, 1.866, 5.717], [2.93, 3.708, 14.223], [2.261, 3.598, 5.788], [1.658, 7.239, 9.166], [8.988, 4.465, 5.562], [0.53, 4.239, 10.459], [5.304, 1.844, 13.546], [3.956, 2.623, 23.232], [6.928, 9.759, 17.934], [2.666, 4.376, 23.602], [2.22, 6.527, 15.781], [1.29, 4.375, 22.132], [0.168, 9.625, 21.835], [7.948, 6.118, 21.641], [7.942, 9.62, 21.64], [4.277, 2.49, 18.399], [3.952, 9.623, 23.232], [1.428, 2.749, 17.902], [5.421, 6.124, 21.834], [5.106, 7.873, 23.653], [9.286, 8.574, 13.099], [2.694, 9.623, 21.649], [5.415, 4.343, 18.553], [9.376, 7.878, 19.711], [8.26, 2.576, 19.502], [3.142, 4.767, 15.394], [7.912, 7.872, 23.593], [1.584, 6.124, 17.853], [3.999, 4.415, 19.985], [1.289, 7.876, 22.134], [6.745, 5.9, 18.048], [2.661, 0.873, 23.603], [2.677, 9.492, 19.48], [1.472, 7.785, 19.94], [3.958, 6.123, 23.23], [9.426, 6.13, 17.852], [6.541, 4.375, 22.127], [4.13, 10.142, 18.127], [10.353, 7.876, 23.657], [5.108, 4.374, 23.654], [2.664, 7.876, 23.605], [5.853, 1.144, 16.285], [9.278, 9.17, 17.55], [9.201, 9.623, 23.224], [2.698, 6.127, 21.648], [0.17, 2.625, 21.836], [5.417, 9.625, 21.837], [6.77, 4.35, 20.055], [9.202, 2.624, 23.225], [5.611, 0.995, 18.211], [7.682, 2.565, 16.051], [5.104, 0.874, 23.656], [2.631, 2.764, 19.517], [7.911, 0.876, 23.589], [10.351, 0.874, 23.653], [0.25, 7.758, 18.104], [4.135, 5.75, 17.861], [7.914, 4.376, 23.602], [6.711, 0.914, 19.976], [6.534, 0.875, 22.124], [7.944, 2.632, 21.641], [2.896, 6.107, 19.503], [0.173, 6.126, 21.84], [10.355, 4.373, 23.655], [1.968, 0.887, 19.978], [1.287, 0.875, 22.132], [9.202, 6.122, 23.227], [6.818, 2.773, 18.003], [1.398, 9.476, 17.973], [6.536, 7.875, 22.123], [1.436, 4.444, 19.895], [0.127, 4.368, 18.082], [9.256, 0.792, 19.38], [3.942, 7.854, 19.506], [2.696, 2.621, 21.65], [8.117, 6.13, 19.495], [5.418, 2.625, 21.836], [8.239, 9.53, 19.616], [9.292, 4.335, 19.68], [8.326, 7.238, 11.411], [5.228, 0.083, 10.587], [9.737, 4.532, 13.662], [6.842, 7.897, 19.937], [7.66, 6.015, 13.012], [0.956, 9.329, 13.257], [3.231, 6.513, 11.239], [0.188, 0.868, 17.021], [1.61, 0.118, 15.225], [9.256, 2.82, 17.626], [9.592, 2.35, 15.123], [7.867, 3.802, 12.427], [5.364, 7.729, 17.715], [0.468, 7.544, 15.966], [7.707, 10.253, 13.633], [3.727, 10.317, 15.603], [3.579, 7.954, 15.986], [8.798, 6.285, 15.165], [7.559, 4.402, 15.628], [7.354, 8.401, 15.718]]}, "notes_on_the_results": {"known_limit": "Where our DFT code holds a lanthanide's 4f shell in the core, it uses pslibrary's PAW files with an added f projector. That projector was set by agreement with VASP, so a repeat in VASP isn't wholly independent. "}, "run_times": ["melt and quench of 2 cells with the learned potential PET-MAD, 64 runs (164 atoms): 2,612 to 6,873 s each on 4 vCPUs (AMD EPYC, Intel Xeon).", "r²SCAN relaxation in our DFT code, 126 runs (164 atoms): 172 to 1,145 s each on 16 vCPUs (AMD EPYC, Intel Xeon).", "HSE06 single point in our DFT code, 4 runs (164 atoms): 485 to 807 s each on 16 vCPUs (AMD EPYC, Intel Xeon)."]}